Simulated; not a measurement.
{"formula": "Ca3Ga2N4", "space_group": "C2/c", "property": "quasiparticle band gap", "method": {"name": "G₀W₀ from r²SCAN, without phonons or spin–orbit coupling, but for the values that name the coupling", "program": "dft", "known_error": "In our tests on 44 semiconductors without heavy atoms, none an oxide, G₀W₀ from r²SCAN missed the measured band gap by 0.15 eV on average, and was more often too wide."}, "notes": ["For the gap with spin–orbit coupling, each band edge is moved as the coupling moves it in r²SCAN.", "The DFT code gives the quasiparticle levels, and our own scripts extrapolate them in plane waves and k-points and interpolate them onto a denser mesh of k-points."], "structure": {"cell": {"a": 10.628, "b": 8.321, "c": 5.553, "beta": 91.19}, "sites": [["Ca", "4e", 0, 0.1016, 0.25], ["Ca", "8f", 0.1163, 0.3647, 0.5449], ["Ga", "8f", 0.203, 0.1192, 0.9054], ["N", "8f", 0.1178, 0.325, 0.0185], ["N", "8f", 0.158, 0.0812, 0.568]], "relaxed_in": "r²SCAN", "starting_structure": "a measured one from the Crystallography Open Database"}, "values": {"band_gap_eV": 3.42, "gap_type": "direct", "valence_top_at": "Γ", "conduction_bottom_at": "Γ", "least_direct_gap_eV": 3.42, "numerical_error_eV": 0.06, "quasiparticle_weight_at_valence_top": 0.77, "quasiparticle_weight_at_conduction_bottom": 0.81, "gap_between_the_same_states_in_r²SCAN_eV": 2.56, "gap_between_the_same_states_with_bare_exchange_eV": 9.8, "band_gap_with_spin_orbit_eV": 3.42, "least_direct_gap_with_spin_orbit_eV": 3.42}, "ground_state": {"method": "r²SCAN", "program": "dft", "energy_above_hull_meV_per_atom": 0, "band_gap_eV": 2.56, "magnetic_order": "none"}, "notes_on_the_results": {"notes": ["On 32 k-points, with the screening and the empty bands cut off at 100 eV, G₀W₀'s gap is an unconverged 3.18 eV. Extrapolating the mesh, from 12 and 32 points, changes that by 0.00 eV. Extrapolating the basis, by runs with harder PAW files and cutoffs of up to 260 eV on a coarser mesh, and by a remainder that is fitted to higher cutoffs in small cells, changes it by +0.24 eV. The numerical error is about ±0.06 eV, mostly from the basis.", "Spin–orbit coupling changes r²SCAN's gap by under 0.02 eV."]}, "run_times": {"this_property": ["G₀W₀@r²SCAN quasiparticle energies with their ground state, 4 runs (18 atoms): from 19 s (2 k-points, 633 bands, 100 eV screening cutoff) to 59 s (2 k-points, 692 bands, 105 eV screening cutoff) on 4 vCPUs (AMD EPYC), summing to 2.9 min.", "G₀W₀@r²SCAN quasiparticle energies with their ground state, 2 runs (18 atoms): 22 s (32 k-points, 633 bands, 100 eV screening cutoff) and 37 s (2 k-points, 2,429 bands, 260 eV screening cutoff) on 16 vCPUs (AMD EPYC).", "r²SCAN single point with band energies (18 atoms, 36 k-points, bands at 11 k-points): 13 s on 4 vCPUs (AMD EPYC).", "r²SCAN+SOC single point with band energies (18 atoms, 36 k-points, with a search for the band edges over many further k-points): 17 s on 16 vCPUs (AMD EPYC).", "Together these used 33 vCPU-minutes."]}}